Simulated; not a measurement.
{"formula": "MgFe2(PO4)2(OH)2·8H2O", "space_group": "P-1", "property": "electric field gradients and quadrupole couplings", "method": {"name": "r²SCAN+U (U = 2.5 eV on Fe)", "program": "dft", "known_error": "In our tests on 74 crystals, none a known magnet or with a U, 83 quadrupole couplings lay typically 10% from the measured ones, but small ones can be far off, and in four salts with nearly degenerate d orbitals Fe's Mössbauer splittings were mostly 1.6 to 3 times too large."}, "notes": ["The gradients are for atoms at rest. Vzz is the tensor's principal value of largest size. A coupling is the size of eQVzz/h, for the isotope's tabulated quadrupole moment Q (Stone, IAEA, INDC(NDS)-0833, 2021). A site's number counts its element's sites in the structure's order.", "The gradients are those of the magnetic state, whose order, uneven filling of the orbitals or slight distortion can give a site a gradient or an asymmetry that the structure's symmetry forbids. Where it makes a site's atoms differ, the largest is given. An NQR line leaves out the hyperfine field of that order, which would split it.", "Our tests had no ²H. Where water or a CH₃, NH₃ or NH₄ group turns, a measured coupling is an average, and can be far smaller.", "The remaining notes are on the crystal's structure and ground state.", "In our tests on oxides, the gap in r²SCAN with a U missed measured ones by 0.5 eV on average, and was about as often too wide as too narrow.", "r²SCAN+U can choose the wrong magnetic order, or give one to a crystal that really has none."], "caution": "Some of these results are doubtful; see the notes after them.", "values": {"sites": {"Mg": {"Vzz_1e21_V_per_m2": 0.64, "asymmetry": 0.47, "Vzz_axis": "towards a neighbouring O", "isotope": "25Mg", "quadrupole_coupling_size_MHz": 3.1, "highest_NQR_line_MHz": 0.894}, "Fe1": {"Vzz_1e21_V_per_m2": -3.38, "asymmetry": 0.73}, "Fe2": {"Vzz_1e21_V_per_m2": 7.09, "asymmetry": 0.54}, "H1": {"Vzz_1e21_V_per_m2": 4.04, "asymmetry": 0.12, "isotope": "2H", "quadrupole_coupling_size_MHz": 0.279, "highest_NQR_line_MHz": 0.218}, "H2": {"Vzz_1e21_V_per_m2": 2.84, "asymmetry": 0.14, "isotope": "2H", "quadrupole_coupling_size_MHz": 0.196, "highest_NQR_line_MHz": 0.154}, "H3": {"Vzz_1e21_V_per_m2": 2.72, "asymmetry": 0.1, "isotope": "2H", "quadrupole_coupling_size_MHz": 0.188, "highest_NQR_line_MHz": 0.146}, "H4": {"Vzz_1e21_V_per_m2": 3.64, "asymmetry": 0.14, "isotope": "2H", "quadrupole_coupling_size_MHz": 0.252, "highest_NQR_line_MHz": 0.198}, "H5": {"Vzz_1e21_V_per_m2": 3.45, "asymmetry": 0.14, "isotope": "2H", "quadrupole_coupling_size_MHz": 0.238, "highest_NQR_line_MHz": 0.187}, "H6": {"Vzz_1e21_V_per_m2": 3.27, "asymmetry": 0.12, "isotope": "2H", "quadrupole_coupling_size_MHz": 0.226, "highest_NQR_line_MHz": 0.176}, "H7": {"Vzz_1e21_V_per_m2": 3.53, "asymmetry": 0.14, "isotope": "2H", "quadrupole_coupling_size_MHz": 0.244, "highest_NQR_line_MHz": 0.191}, "H8": {"Vzz_1e21_V_per_m2": 3.98, "asymmetry": 0.09, "isotope": "2H", "quadrupole_coupling_size_MHz": 0.275, "highest_NQR_line_MHz": 0.213}, "H9": {"Vzz_1e21_V_per_m2": 3.49, "asymmetry": 0.07, "isotope": "2H", "quadrupole_coupling_size_MHz": 0.241, "highest_NQR_line_MHz": 0.185}, "P": {"Vzz_1e21_V_per_m2": -1.06, "asymmetry": 0.7}, "O1": {"Vzz_1e21_V_per_m2": -10.4, "asymmetry": 0.83, "isotope": "17O", "quadrupole_coupling_size_MHz": 6.43, "highest_NQR_line_MHz": 1.75}, "O2": {"Vzz_1e21_V_per_m2": -15.2, "asymmetry": 0.73, "isotope": "17O", "quadrupole_coupling_size_MHz": 9.42, "highest_NQR_line_MHz": 2.6}, "O3": {"Vzz_1e21_V_per_m2": 9.16, "asymmetry": 0.5, "isotope": "17O", "quadrupole_coupling_size_MHz": 5.67, "highest_NQR_line_MHz": 1.63}, "O4": {"Vzz_1e21_V_per_m2": 8.47, "asymmetry": 0.16, "isotope": "17O", "quadrupole_coupling_size_MHz": 5.24, "highest_NQR_line_MHz": 1.56}, "O5": {"Vzz_1e21_V_per_m2": 9.06, "asymmetry": 0.31, "isotope": "17O", "quadrupole_coupling_size_MHz": 5.61, "highest_NQR_line_MHz": 1.65}, "O6": {"Vzz_1e21_V_per_m2": 9.32, "asymmetry": 0.51, "isotope": "17O", "quadrupole_coupling_size_MHz": 5.77, "highest_NQR_line_MHz": 1.65}, "O7": {"Vzz_1e21_V_per_m2": 9.31, "asymmetry": 0.89, "isotope": "17O", "quadrupole_coupling_size_MHz": 5.76, "highest_NQR_line_MHz": 1.55}, "O8": {"Vzz_1e21_V_per_m2": -13.8, "asymmetry": 0.74, "isotope": "17O", "quadrupole_coupling_size_MHz": 8.56, "highest_NQR_line_MHz": 2.36}, "O9": {"Vzz_1e21_V_per_m2": -12.9, "asymmetry": 0.88, "isotope": "17O", "quadrupole_coupling_size_MHz": 8.01, "highest_NQR_line_MHz": 2.16}}}, "structure": {"cell": {"a": 5.361, "b": 7.236, "c": 10.196, "alpha": 73.61, "beta": 78.71, "gamma": 68.05}, "sites": [["Mg", "1a", 0, 0, 0], ["Fe", "1f", 0.5, 0, 0.5], ["Fe", "1g", 0, 0.5, 0.5], ["H", "2i", 0.0861, 0.5972, 0.0919], ["H", "2i", 0.0859, 0.3102, 0.3137], ["H", "2i", 0.179, 0.5072, 0.7315], ["H", "2i", 0.2212, 0.6173, 0.9416], ["H", "2i", 0.3586, 0.9603, 0.7971], ["H", "2i", 0.4233, 0.6491, 0.1859], ["H", "2i", 0.4745, 0.9856, 0.1196], ["H", "2i", 0.4774, 0.4276, 0.2749], ["H", "2i", 0.4848, 0.6735, 0.4833], ["P", "2i", 0.0911, 0.93, 0.327], ["O", "2i", 0.0001, 0.5386, 0.6994], ["O", "2i", 0.077, 0.6902, 0.0022], ["O", "2i", 0.1675, 0.7163, 0.4263], ["O", "2i", 0.1829, 0.9059, 0.1786], ["O", "2i", 0.216, 0.9564, 0.657], ["O", "2i", 0.241, 0.0541, 0.3611], ["O", "2i", 0.3668, 0.2988, 0.4922], ["O", "2i", 0.3669, 0.9747, 0.8885], ["O", "2i", 0.4415, 0.4895, 0.8003]], "relaxed_in": "r²SCAN+U (U = 2.5 eV on Fe)", "starting_structure": "a measured one from the Crystallography Open Database"}, "ground_state": {"method": "r²SCAN+U", "program": "dft", "energy_above_hull_meV_per_atom": 0, "magnetic_order": "antiferromagnetic"}, "notes_on_the_results": {"notes": ["Where the asymmetry is near 1, Vzz's sign and axis say little."]}, "run_times": {"this_property": ["r²SCAN+U single point with electric field gradients (82 atoms, 60 k-points, spin-polarised): 60 s on 16 vCPUs (AMD EPYC)."]}}